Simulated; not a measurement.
{"formula": "Sr3ZnCoO6", "space_group": "P-1", "property": "magnetic ground state among collinear orders", "method": {"name": "r²SCAN+U (U = 2.3 eV on Co)", "program": "dft", "known_error": "On oxides and halides with a U in our tests, it told rightly whether a magnet has a net moment or is an antiferromagnet in 158 of 184, missed measured ordered moments by 0.3 μB on average, and gave an order to 10 of 11 that really have none. Its competing phases and elements may have used any of our builds. Put on one zero, their energies agreed within 0.13 meV per atom in nine of ten, but about one magnetic run in fifty ended in another state."}, "notes": ["The moments are spins alone, and a site's is that within a sphere whose radius is about 0.4 of its atom's shortest bond.", "A label such as Co1 counts that element's sites, in the structure's order.", "The crystal's structure is within 0.1 Å of space group R-3c.", "In our tests on oxides, the gap in r²SCAN with a U missed measured ones by 0.5 eV on average, and was about as often too wide as too narrow."], "caution": "Some of these results are doubtful; see the notes after them.", "structure": {"cell": {"a": 6.544, "b": 9.124, "c": 9.517, "alpha": 90.36, "beta": 90.13, "gamma": 94.01}, "sites": [["Sr", "2i", 0.1135, 0.0669, 0.3179], ["Sr", "2i", 0.1153, 0.5699, 0.8174], ["Sr", "2i", 0.248, 0.749, 0.136], ["Sr", "2i", 0.2511, 0.2508, 0.6349], ["Sr", "2i", 0.3847, 0.4297, 0.3171], ["Sr", "2i", 0.3862, 0.9331, 0.8178], ["Zn", "2i", 0.2523, 0.249, 0.9985], ["Zn", "2i", 0.2501, 0.7499, 0.502], ["Co", "1a", 0, 0, 0], ["Co", "1e", 0.5, 0.5, 0], ["Co", "1f", 0.5, 0, 0.5], ["Co", "1g", 0, 0.5, 0.5], ["O", "2i", 0.0369, 0.3158, 0.4058], ["O", "2i", 0.0394, 0.8203, 0.9058], ["O", "2i", 0.0874, 0.6151, 0.3427], ["O", "2i", 0.0931, 0.1201, 0.8427], ["O", "2i", 0.2247, 0.4766, 0.0626], ["O", "2i", 0.226, 0.9792, 0.564], ["O", "2i", 0.2736, 0.0199, 0.0651], ["O", "2i", 0.2746, 0.5219, 0.5639], ["O", "2i", 0.4109, 0.8825, 0.343], ["O", "2i", 0.4149, 0.3863, 0.8406], ["O", "2i", 0.4621, 0.1827, 0.4057], ["O", "2i", 0.4626, 0.6849, 0.9083]], "relaxed_in": "r²SCAN+U (U = 2.3 eV on Co)", "starting_structure": "a calculated one from the Alexandria database"}, "values": {"magnetic_order": "ferrimagnetic", "kind_of_order_is_decided_in_this_method": false, "net_moment_μB_per_formula_unit": 0.0, "site_moments_μB": {"Co1": 1.01, "Co2": 1.01, "Co3": -1.01, "Co4": -1.01, "O1": 0.05, "O4": -0.05, "O11": 0.04, "O12": -0.05}, "list_of_orders": [{"order": "the ground state's order (spins opposed in none of the Co1–Co2 pairs at 5.42 Å, all of the Co1–Co3 pairs at 5.77 Å and none of the Co1–Co2 pairs at 5.80 Å)", "energy_meV_per_magnetic_atom": -0.4}, {"order": "spins opposed in all of the Co1–Co2 pairs at 5.42 Å, half of the Co1–Co3 pairs at 5.77 Å and none of the Co1–Co2 pairs at 5.80 Å", "energy_meV_per_magnetic_atom": -0.3}, {"order": "spins opposed in all of the Co1–Co2 pairs at 5.42 Å, none of the Co1–Co3 pairs at 5.77 Å and all of the Co1–Co2 pairs at 5.80 Å", "energy_meV_per_magnetic_atom": -0.3}, {"order": "parallel spins", "energy_meV_per_magnetic_atom": 0}]}, "ground_state": {"method": "r²SCAN+U", "program": "dft", "energy_above_hull_meV_per_atom": 0}, "notes_on_the_results": {"notes": ["By their coarse meshes of k-points, the list's energies can be several meV off.", "The lowest orders that were compared lie within 1 meV per magnetic atom of each other, so in this method the crystal would order only below about 10 K, if at all, unless other pairs of spins couple more strongly.", "The magnetic order is undecided, since the lowest states are too close to rank with confidence. One of them has a net moment of 0.5 μB per formula unit, and the values are for another. Its opposed Co moments are equal, as in an antiferromagnet, and it counts as ferrimagnetic only because no symmetry relates their sites. Spins are parallel out to 5.42 Å, and opposed in all of the Co1–Co3 pairs at 5.77 Å and in all of the Co2–Co4 pairs at 5.77 Å.", "This is the lowest state found from 39 collinear starts. The list's distances and energies, per Co, are from rougher runs with fewer k-points, on the structure relaxed from parallel spins. With the two compared states relaxed and with the full k-points, this state lies 0.4 meV per Co below parallel spins. In the rougher runs, an opposed order at −0.3 meV per Co has a gap in r²SCAN+U that is 0.09 eV wider than parallel spins'. The list leaves out further states, from −0.3 up.", "The electrons with a U may settle in several states, and this is the lowest that a search found in this cell. A run that starts from free atoms' orbitals, with high parallel spins, ends instead in another insulating state with moments of 2.4 μB. That lies 72 meV per atom above the lowest state that a search of the orbitals finds, with both on a starting guess that a learned potential had relaxed and DFT hadn't."]}}